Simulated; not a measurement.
{"property": "capture of carriers at a defect's level", "host": "Hf₀.₅Zr₀.₅O₂ in hafnia's polar orthorhombic form, with Hf and Zr in alternate (001) planes", "formula": "HfZrO4", "space_group": "Pc", "defect": "Al on a site of Zr next to La on a site of Hf", "symbol": "Al_Zr–La_Hf", "level": "(0/-1)", "method": "Every value is calculated by DFT, and not measured, in our plane-wave PAW DFT code. Each is under its method's name: the screened hybrid HSE06; DD-r²SCAN, which is r²SCAN with a share of 1/ε∞ = 0.205 of unscreened exact exchange; the middle-range hybrid HISS; or plain r²SCAN, whose gap is too narrow. The cell has 144 sites, on r²SCAN's lattice, with one mean-value k-point and smooth cutoffs centred on 510 eV (HSE06 and HISS) and 540 eV (DD-r²SCAN and r²SCAN). Each charge's start came from a search of many sites, shapes and spins in r²SCAN and HSE06, on an earlier build. HSE06 relaxed those starts. To find two states that a downhill path joins, one charge's structure is then given the other charge and relaxed. Each method relaxed both states at those spins, and followed each along the line through the minima, with closed shells kept unpolarised. Lower electronic states were searched for at both minima's structures, and not at the other points. The points take a looser SCF tolerance than the default, which moved a test's energy by under 0.2 meV. Where the carrier leaves its orbital on the defect, the difference of the two curves is extended as a straight line. Levels have Kumagai and Oba's correction (Phys. Rev. B 89, 195205), and count from that method's own band edges. The ions beyond the cell are added, as a second vibration that a point charge displaces, to the relaxation energies, Huang–Rhys factors, light, barriers and cross-sections. Cross-sections follow Alkauskas, Yan and Van de Walle (Phys. Rev. B 90, 075202), on each method's anharmonic curves. All take HSE06's electron–phonon coupling with the bands within 26 meV of the edge, uncorrected for the cell's charge, and a point charge's Sommerfeld factor at HSE06's harmonic mean mass. That analysis is by our own code. There is no spin–orbit coupling, dispersion term, vibrational entropy or narrowing of the gap by vibrations.", "lab_check": {"result": "This kind missed most of the marks that were set before it was compared with measurements. Only its levels passed. The figures are HSE06's, mostly for Si, Ge and GaN, and no gate oxide or silicon nitride was checked.", "levels": "Passed in HSE06 and DD-r²SCAN, and missed in the other two. 55 of 57 were found, and missed by 0.13 eV on average (10% of the gap), and by up to 0.67. DD-r²SCAN's missed by 0.13, HISS's by 0.18 and r²SCAN's by 0.28. Differences within a host missed by 0.14 eV, which is 90% of their mean size, though those over 0.2 eV had the right sign in 93% of pairs. The only three in oxides (Ga₂O₃ and ZnO) were all about 0.4 eV too shallow (34 to 71% of their depth). HSE06's gaps of GaN and AlN are 8% too narrow, and the other hybrids' 5 to 16% too wide. Oxides' gaps may be further off.", "relaxation_energies": "Missed. 20 were too large by 0.17 eV on average (53% of the measured mean), as an offset and not a factor, and the other hybrids' were larger still. In GaN about 0.07 eV of that comes from how the measured ones are defined. Changes within a host were good to 28%, and those over 0.1 eV had the right sign in 96% of pairs. Ten phonon energies were 37% too low, largely as they leave out the ions beyond the cell.", "light": "Missed. All 16 energies were too low, by 0.45 eV on average (17%; DD-r²SCAN's missed by 12% and HISS's by 11%) and by up to 1.3 in ZnO, though changes over 0.2 eV within a host all had the right sign. Ten widths in GaN were within 11% on average, but their order was unreliable.", "cross_sections": "Missed badly. 30 of 44 got a value. The 16 that release under three times their relaxation energy were off by a median factor of 10, and by up to 10⁵. The other 14 were off by a median factor of about 6,000, and by up to 10¹⁰ or more, nearly all too low, as were all 7 at attractive centres.", "barriers": "Missed. The cross-sections' own had a value for only 11, which missed by 0.02 eV on average, or as much as their size. Of the 16 classical barriers on the curves, 8 were under 0.1 eV, and the rest were 0.12 to 2.3 eV. So a high barrier or a small cross-section here doesn't show that the real capture is slow."}, "known_error": "A random sample, of 69 levels of 25 defects, was repeated in HSE06 in a cell about twice as large, at one k-point. In gaps over 2 eV the levels moved by 0.3% of the gap on average, the relaxation energies by 1.5% of their mean and the barriers by 5% of theirs. In narrower gaps those were 1.3%, 7% and 27%, the last mostly in a few cases. Cross-sections typically moved under twofold, but at worst by over 10⁵ (in Ge). By the later, fuller set of those repeats, about one in nine distances between the minima, and one in seven Huang–Rhys factors, moved by 10% or more. Searching 26 crossings in all coordinates changed their barriers by about 20% of their mean, and lowered 5 by over 0.1 eV. In a small cell, VASP's HSE06 repeated 172 sums of the two relaxation energies to 0.3% of their mean in the wider gaps, and to 0.5% in the narrower. In one more it ended in another electronic state, and was 55% higher. A barrier that rests on an extended curve is rough. Searching 61 defects again, with three times the random moves, found a lower state at 7 of their 183 stable charges (4%).", "definitions": "Q is the mass-weighted distance along the straight line from the higher charge's minimum (x = 0) to the lower's (x = 1). A charge's relaxation energy is its energy at the other's structure above its own minimum. Its phonon energy is from the cell's curvature along Q about that minimum, and its Huang–Rhys factor counts the phonons in its relaxation. A barrier on the curves is the least classical energy at which the two states meet, with the carrier at its band's edge. Tunnelling or a crossing off the line can make a real activation energy far lower, and a repulsive centre's field adds to it. Marcus's is (released − λ)²/4λ, for the mean relaxation energy λ, where the two are within twofold. A capture is inverted if it releases more than the final charge's relaxation energy. Light's energies are vertical ones, between the level and that band's edge. They're given where they lie in the gap and both charges keep the carrier on the defect, and don't show that it glows. A width is at half height, for a Gaussian. It takes one vibration along the line for all those in the cell, and so is narrower than they would give wherever soft and stiff ones both take part. A cross-section is for direct capture by many phonons alone, into one final structure, and is the coefficient over √(3kT/m), with the density-of-states mass. It leaves out capture through excited or hydrogen-like states, other vibrations, Auger capture and light, so a real one can be far larger. The carrier is taken to be in its band, though many oxides trap holes by themselves. A host's atom between the sites, with an empty site beside it, has sometimes just swung aside by about 1 Å, with its bonds whole. A small v is a vacancy.", "notes_with_values_in_HSE06_unless_they_name_another_method": ["In this host HSE06 traps a hole with no defect, about 0.35 eV from its band's edge. So a defect binds one only by as much as its level is deeper than that.", "Some of these results are doubtful; see the notes after them."], "band_gap_eV": {"HSE06": 5.62, "DD-r²SCAN": 6.33, "HISS": 6.49, "r²SCAN": 4.47}, "level_above_valence_band_eV": {"HSE06": 1.97, "DD-r²SCAN": 2.17, "HISS": 2.61, "r²SCAN": 0.92}, "distance_between_the_minima_u½Å": {"HSE06": 3.42, "DD-r²SCAN": 3.38, "HISS": 3.85, "r²SCAN": 3.67}, "longest_move_of_an_atom_Å": {"HSE06": 0.43, "DD-r²SCAN": 0.43, "HISS": 0.55, "r²SCAN": 0.48}, "part_of_each_relaxation_energy_from_ions_beyond_the_cell_eV": 0.29, "states": [{"charge": 0, "net_spin_μB": 0, "structure_in_HSE06": "One O lies between the sites, with 1 O at 1.45 Å, 1 Al at 1.90 Å, 1 Hf at 2.50 Å, 1 La at 2.75 Å and 1 Zr at 2.77 Å. One Al lies 0.49 Å from a 7-fold site of Zr, with 5 O at 1.83 to 1.90 Å. One La lies on a 7-fold site of Hf, with 8 O at 2.31 to 2.75 Å. A 3-fold site of O is empty, 1.26 Å from the O, 2.57 Å from the Al and 1.76 Å from the La.", "relaxation_energy_eV": {"HSE06": 2.6, "DD-r²SCAN": 2.64, "HISS": 3.51, "r²SCAN": 1.5}, "phonon_energy_meV": {"HSE06": 78, "DD-r²SCAN": 78, "HISS": 87, "r²SCAN": 69}, "Huang_Rhys_factor": {"HSE06": 33.0, "DD-r²SCAN": 34.0, "HISS": 41.0, "r²SCAN": 21.0}}, {"charge": -1, "net_spin_μB": 1, "structure_in_HSE06": "One Al lies 0.33 Å from a 7-fold site of Zr, with 5 O at 1.84 to 2.01 Å. One La lies on a 7-fold site of Hf, with 8 O at 2.32 to 2.73 Å. Those two atoms are 3.71 Å apart.", "relaxation_energy_eV": {"HSE06": 3.52, "DD-r²SCAN": 3.71, "HISS": 3.76, "r²SCAN": 3.43}, "phonon_energy_meV": {"HSE06": 40, "DD-r²SCAN": 41, "HISS": 32, "r²SCAN": 32}, "Huang_Rhys_factor": {"HSE06": 84.0, "DD-r²SCAN": 86.0, "HISS": 110.0, "r²SCAN": 100.0}}], "electron_capture": {"reaction": "Al_Zr–La_Hf(0) + e⁻ → Al_Zr–La_Hf(-1)", "centre": "neutral", "energy_released_eV": {"HSE06": 3.65, "DD-r²SCAN": 4.16, "HISS": 3.89, "r²SCAN": 3.55}, "barrier_rests_on_an_extended_curve_in": "HSE06, DD-r²SCAN, HISS and r²SCAN", "barrier_on_the_curves_eV": {"HSE06": 0.01, "DD-r²SCAN": "0.0 to 0.1, by where the extension begins", "HISS": 0.02, "r²SCAN": "0.0 to 0.3, by where the extension begins"}, "Marcus's_barrier_eV": {"HSE06": 0.03, "DD-r²SCAN": 0.08, "HISS": 0.0}, "emitted_light_eV": {"HSE06": 0.13, "DD-r²SCAN": 0.45, "HISS": 0.13, "r²SCAN": 0.11}, "no_cross_section": "No usable electron–phonon coupling was obtained."}, "hole_capture": {"reaction": "Al_Zr–La_Hf(-1) + h⁺ → Al_Zr–La_Hf(0)", "centre": "attractive", "energy_released_eV": {"HSE06": 1.97, "DD-r²SCAN": 2.17, "HISS": 2.61, "r²SCAN": 0.92}, "barrier_on_the_curves_eV": {"DD-r²SCAN": 0.08}, "Marcus's_barrier_eV": {"HSE06": 0.1, "DD-r²SCAN": 0.08, "HISS": 0.07}, "absorbed_light_that_frees_the_carrier_eV": {"HSE06": 5.48, "DD-r²SCAN": 5.88, "HISS": 6.37, "r²SCAN": 4.36}, "doubts_on_the_cross_section": "The coupling along the line is very weak, as it is where symmetry forbids it, so other vibrations, or a band just past the edge, may carry the capture. The coupling was taken at a minimum beyond the stretch over which the curves follow one orbital, so it may be another orbital's. An attractive centre often captures much faster through its hydrogen-like states.", "direct_multiphonon_cross_section_at_300_K_cm²": {"HSE06": 4.7e-17, "DD-r²SCAN": 3.6e-16, "HISS": 2.1e-17, "r²SCAN": 3.6e-19}, "its_range_among_the_hybrids_in_decades": 1.2, "in_HSE06": {"coupling_eV_per_u½Å": 0.0033, "coupling_taken_at": "Al_Zr–La_Hf(0)", "Sommerfeld_factor_at_300_K": 9.0, "coefficient_at_300_K_cm³_per_s": 3.5e-10, "cross_section_cm²": {"150 K": 2.4e-17, "450 K": 7.6e-17}, "its_activation_energy_near_300_K_eV": 0.03}}, "agreement_between_methods": {"the_level_lies": {"in the gap's lower half": "HSE06, DD-r²SCAN, HISS and r²SCAN"}, "the_lower_barrier_on_the_curves_is": {"the electron's": "HSE06 and HISS"}, "the_electron's_capture_is": {"inverted": "HSE06, DD-r²SCAN, HISS and r²SCAN"}, "the_hole's_capture_is": {"not inverted": "HSE06, DD-r²SCAN, HISS and r²SCAN"}, "range_of_λ_among_the_hybrids_as_percent_of_its_mean": 18}, "atoms_in_HSE06": {"orbital_that_takes_the_carrier": "By Löwdin's projections at x = 0.5 and one k-point, which can make like atoms differ, it has 41% on O1 (mostly p) and 40% on O2 (mostly p), and 1% on the half of the atoms that is furthest from the defect.", "bonds_and_near_distances_that_change_most_Å_from_0_to_-1": ["O2–O1 1.448 → 2.213", "O1–La1 2.748 → 2.457", "Hf2–O2 2.350 → 2.083", "Hf1–O1 2.501 → 2.242", "O5–Al1 1.883 → 2.006", "O12–Zr1 2.143 → 2.241"], "columns": "atom | place at x = 0, in Å from the defect's middle | move to x = 1, in Å | moments at x = 0 and 1, in μB | Bader charges likewise", "nearest_atoms": ["O1 | -0.73 0.25 -0.52 | 0.14 0.00 0.40 | 0.00 0.47 | -0.83 -1.18", "Al1 | 0.65 1.16 -1.45 | -0.12 -0.06 0.10 | 0.00 0.01 | 2.58 2.58", "La1 | 0.39 -1.45 1.32 | 0.02 -0.01 0.01 | 0.00 0.01 | 2.20 2.20", "O2 | -1.58 -0.03 -1.66 | 0.00 -0.12 -0.39 | 0.00 0.42 | -0.75 -1.07", "O3 | 1.19 -0.49 -2.03 | -0.03 -0.01 0.04 | 0.00 0.00 | -1.50 -1.49", "O4 | 1.47 1.98 -0.01 | 0.02 0.03 0.01 | 0.00 0.01 | -1.51 -1.50", "O5 | 1.94 2.07 -2.48 | -0.04 -0.02 0.01 | 0.00 0.00 | -1.47 -1.45", "O6 | -0.61 2.20 -2.39 | -0.04 0.01 0.04 | 0.00 0.01 | -1.50 -1.50", "Hf1 | -2.16 1.15 1.32 | 0.07 -0.01 -0.04 | 0.00 0.01 | 2.75 2.76", "O7 | -0.90 -2.77 2.71 | -0.01 -0.01 0.01 | 0.00 0.00 | -1.36 -1.37", "O8 | 2.38 -0.54 0.51 | 0.03 -0.01 0.01 | 0.00 0.00 | -1.36 -1.36", "O9 | 1.19 -0.59 3.38 | 0.01 0.00 0.02 | 0.00 0.00 | -1.34 -1.35", "O10 | -1.14 -2.82 0.06 | 0.00 0.01 -0.01 | 0.00 0.00 | -1.37 -1.38", "O11 | 1.68 -3.07 0.03 | 0.01 -0.01 0.00 | 0.00 0.00 | -1.39 -1.39", "Zr1 | -2.48 -1.82 -1.14 | 0.06 0.11 -0.01 | 0.00 -0.01 | 2.72 2.72", "Hf2 | -2.00 1.09 -3.69 | -0.01 -0.04 -0.01 | 0.00 0.01 | 2.78 2.77", "Zr2 | 0.24 1.07 3.95 | 0.00 0.00 0.00 | 0.00 0.00 | 2.72 2.72", "Zr3 | -2.36 -1.66 3.88 | -0.01 0.00 0.00 | 0.00 0.00 | 2.74 2.74", "O12 | -3.71 -3.03 0.12 | 0.00 0.01 0.01 | 0.00 0.00 | -1.38 -1.39", "O13 | -2.90 -0.63 -4.35 | -0.05 0.01 -0.09 | 0.00 0.02 | -1.38 -1.37"]}, "curves_in_HSE06": {"columns": "x | Q in u½Å | the cell's energy in eV above its own minimum, of Al_Zr–La_Hf(0) | of Al_Zr–La_Hf(-1). Brackets mark a point that the curve leaves out, as one charge's electrons are changing their state there or before it, and a dash one that wasn't obtained.", "points": ["-0.44 | -1.50 | 2.651 | –", "-0.34 | -1.17 | 1.442 | (4.983)", "-0.24 | -0.83 | 0.627 | (4.135)", "-0.16 | -0.56 | 0.263 | (3.735)", "0.00 | 0.00 | 0.000 | (3.233)", "0.25 | 0.85 | 0.376 | 1.900", "0.50 | 1.71 | 1.130 | 0.733", "0.75 | 2.56 | 1.852 | 0.158", "1.00 | 3.42 | 2.309 | 0.000", "1.23 | 4.19 | (2.533) | 0.105", "1.55 | 5.31 | (2.808) | 0.551", "1.93 | 6.58 | – | 1.329", "2.38 | 8.12 | – | 2.828"]}, "host_crystal": {"primitive_cell_Å": ["0.0000 5.0511 0.0000", "-0.0077 0.0000 5.0781", "5.2654 0.0000 -0.0080"], "supercell_matrix": [[-2, 1, -1], [1, -2, -1], [-1, -2, 1]], "nearest_image_Å": 12.5, "means_over_directions_in_r²SCAN": {"optical_permittivity": 4.88, "static_permittivity": 23.6, "mean_longitudinal_optical_phonon_meV": 83}, "masses_of_one_band_and_valley_in_HSE06": {"electron": {"density_of_states": 1.8, "harmonic_mean": 1.8}, "hole": {"density_of_states": 2.5, "harmonic_mean": 1.7}}}, "notes_on_the_results": {"notes_with_values_in_HSE06_unless_they_name_another_method": ["At the other charge's structure Al_Zr–La_Hf(0) has a lower electronic state than the one whose values are given: by 0.62 eV in HSE06 (net spin 2 μB), 0.77 eV in DD-r²SCAN (net spin 2 μB), 1.05 eV in HISS (net spin 2 μB) and 0.36 eV in r²SCAN (net spin 2 μB).", "This Al_Zr–La_Hf(-1) lies 0.11 eV above the lowest that was found at that charge, and so is metastable. The level between the two charges' lowest states is at 1.85 eV from the valence band's edge.", "Al_Zr–La_Hf(-1) is never the lowest charge (a negative U), by at least 0.31 eV: 0 and -2 are equal at 1.54 eV from the valence band's edge.", "In HSE06, DD-r²SCAN, HISS and r²SCAN the carrier changes its orbital on the defect between the minima. The curves keep to one orbital, so barriers beyond that change are less sure.", "In r²SCAN the relaxation energy of Al_Zr–La_Hf(0) is from a calculated point that the curves leave out, where the carrier has partly spread. The extended curve passes above it, at 1.73 eV, since the spreading lowers that point and the extension can overshoot."]}, "run_times": ["HSE06 relaxation and search for lower electronic states in our DFT code, 4 runs (144 atoms): 30 to 39 s each on one H100.", "HSE06 in our DFT code: both charges' relaxations, the points of both curves, and the searches for lower electronic states (144 atoms): 279 s on one H100.", "HSE06 relaxation of the perfect supercell, and band edges in the primitive cell, in our DFT code (144 atoms): 24 s on one H200.", "HSE06 electron–phonon couplings with the band edges in our DFT code (144 atoms): 59 s on one H100.", "DD-r²SCAN in our DFT code: both charges' relaxations, the points of both curves, and the searches for lower electronic states (144 atoms): 343 s on one H100.", "DD-r²SCAN relaxation of the perfect supercell, and band edges in the primitive cell, in our DFT code (144 atoms): 24 s on one H200.", "HISS in our DFT code: both charges' relaxations, the points of both curves, and the searches for lower electronic states (144 atoms): 396 s on one H100.", "HISS relaxation of the perfect supercell, and band edges in the primitive cell, in our DFT code (144 atoms): 34 s on one H200.", "r²SCAN in our DFT code: both charges' relaxations, the points of both curves, and the searches for lower electronic states (144 atoms): 1,128 s on 32 vCPUs (Intel Xeon 6975P-C).", "r²SCAN relaxation of the perfect supercell, and band edges in the primitive cell, in our DFT code (144 atoms): 17 s on 32 vCPUs (AMD EPYC)."]}